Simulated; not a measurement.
{"formula": "CaFe4As3", "space_group": "Pnma", "property": "magnetic ground state among collinear orders", "method": {"name": "r²SCAN", "program": "dft", "known_error": "On metals of V to Ni other than oxides and halides in our tests, it told rightly whether a magnet has a net moment or is an antiferromagnet in 82 of 96, made strong magnets' net moments 14% too large on average, and gave moments to 13 of 22 that have no magnetic order. Its competing phases and elements may have used any of our builds. Put on one zero, their energies agreed within 0.13 meV per atom in nine of ten, but about one magnetic run in fifty ended in another state."}, "notes": ["The moments are spins alone, and a site's is that within a sphere whose radius is about 0.4 of its atom's shortest bond.", "A label such as Fe1 counts that element's sites, in the structure's order.", "r²SCAN puts the magnetic metals Cr, Fe and Co too low in energy beside many of their compounds, so one that has been made can seem unstable, most of all where that element is among its competing phases.", "Plain r²SCAN's moments in the antiferromagnetic metals that we tested were about right where the measured ones are large, but 1 to 2 μB too high where those are about 2 μB or less. Plain r²SCAN also gives moments, small or large, to many metals that have no magnetic order.", "In square sheets of Fe in tetrahedra, r²SCAN gives moments that are too large, and often a gap. Real crystals with such sheets are mostly metals, with smaller moments or, as in FeSe and LiFeAs, no magnetic order."], "caution": "Some of these results are doubtful; see the notes after them.", "values": {"magnetic_order": "antiferromagnetic", "kind_of_order_is_decided_in_this_method": true, "net_moment_μB_per_formula_unit": 0.0, "site_moments_μB": {"Fe1": [2.82, -2.82], "Fe2": [2.85, -2.85], "Fe3": [2.84, -2.84], "Fe4": [2.69, -2.69], "As2": [0.04, -0.04]}, "list_of_orders": [{"order": "the ground state's order (spins opposed in none of the Fe3–Fe4 pairs at 2.52 Å, none of the Fe3–Fe3 pairs at 2.52 Å, none of the Fe1–Fe2 pairs at 2.67 Å and all of the Fe1–Fe4 pairs at 3.03 Å)", "energy_meV_per_magnetic_atom": -66}, {"order": "spins opposed in none of the Fe3–Fe4 pairs at 2.52 Å, none of the Fe3–Fe3 pairs at 2.52 Å, all of the Fe1–Fe2 pairs at 2.67 Å and all of the Fe1–Fe4 pairs at 3.03 Å", "energy_meV_per_magnetic_atom": -27}, {"order": "parallel spins", "energy_meV_per_magnetic_atom": 0}, {"order": "spins opposed in all of the Fe3–Fe4 pairs at 2.52 Å, none of the Fe3–Fe3 pairs at 2.52 Å, none of the Fe1–Fe2 pairs at 2.67 Å and none of the Fe1–Fe4 pairs at 3.03 Å", "energy_meV_per_magnetic_atom": 78}]}, "structure": {"cell": {"a": 11.844, "b": 3.875, "c": 11.566}, "sites": [["Ca", "4c", 0.1538, 0.25, 0.0766], ["Fe", "4c", 0.1949, 0.25, 0.7927], ["Fe", "4c", 0.1781, 0.25, 0.383], ["Fe", "4c", 0.4368, 0.25, 0.9741], ["Fe", "4c", 0.4739, 0.25, 0.1884], ["As", "4c", 0.1422, 0.25, 0.5921], ["As", "4c", 0.3981, 0.25, 0.7639], ["As", "4c", 0.39, 0.25, 0.3837]], "relaxed_in": "r²SCAN", "starting_structure": "a measured one from the Crystallography Open Database"}, "measured": ["The measured magnetic order is antiferromagnetic, at low temperature (quoted by Lei et al., arXiv:1110.3039, 2011).", "A real order can be non-collinear, or repeat over a longer distance than any of the few arrangements that are calculated."], "ground_state": {"method": "r²SCAN", "program": "dft", "energy_above_hull_meV_per_atom": 5}, "notes_on_the_results": {"notes": ["By their coarse meshes of k-points, the list's energies can be several meV off.", "Spins are parallel out to 2.90 Å, and opposed in all of the Fe1–Fe4 pairs at 3.03 Å and in none of the Fe2–Fe3 pairs at 3.30 Å.", "This is the lowest state found from 95 collinear starts. The list's distances and energies, per Fe, are from rougher runs with fewer k-points, on one structure close to the final one. With the two compared states relaxed and with the full k-points, this state lies 43 meV per Fe below parallel spins. The list leaves out further states, from +54 up."]}}